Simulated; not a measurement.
{"formula": "La3RhSn3", "space_group": "C2/m", "property": "Bader charges", "method": {"name": "r²SCAN, with Bader's analysis of the density", "program": "our DFT code", "known_error": "In our tests on over 100 crystals, our DFT code's and VASP's mean charges of an element differed by 0.01 e in the median, and by about 0.3 e at most, in perchlorates, where our DFT code's match a calculation with all the electrons."}, "notes": ["Sites are numbered by element in the order of the structure's list, and are given only where an element's atoms differ by 0.05 e or more.", "A Bader charge is not an oxidation state: in a salt it's usually smaller, and in an alloy it also counts how the atoms share the space.", "Our own script averages the atoms' charges, and gives any maximum of the density on a bond between two like atoms of a non-metal or metalloid to those atoms.", "Electrons between the atoms, as in an electride, count as an atom's unless the density has a maximum there.", "The values leave out spin–orbit coupling.", "The remaining notes are on the crystal's structure and ground state.", "r²SCAN can give a metal moments that are too large, or that the real one lacks, and can choose the wrong order."], "caution": "The crystal's structure or ground state is in some doubt; see the notes after the results.", "values": {"mean_charges_e": {"La": 1.37, "Rh": -1.25, "Sn": -0.95}, "charges_of_unlike_sites_e": {"La1": 1.41, "La2": 1.29, "La3": 1.39, "Sn1": -0.38, "Sn2": -1.27, "Sn3": -1.2}, "mean_basin_volumes_Å3": {"La": 25.4, "Rh": 25.6, "Sn": 33.0}}, "structure": {"cell": {"a": 11.664, "b": 4.684, "c": 15.613, "beta": 109.58}, "sites": [["La", "4i", 0.0226, 0, 0.3839], ["La", "4i", 0.1017, 0, 0.9219], ["La", "4i", 0.2448, 0, 0.2427], ["Rh", "4i", 0.2478, 0, 0.6141], ["Sn", "4i", 0.3448, 0, 0.466], ["Sn", "4i", 0.383, 0, 0.9222], ["Sn", "4i", 0.4629, 0, 0.7606]], "relaxed_in": "r²SCAN", "starting_structure": "a calculated one from the Alexandria database"}, "ground_state": {"method": "r²SCAN", "program": "our DFT code", "energy_above_hull_meV_per_atom": 33, "magnetic_order": "antiferromagnetic", "kind_of_order_is_decided_in_this_method": false}, "notes_on_the_results": {"notes": ["The remaining notes are on the crystal's structure and ground state.", "The magnetic order is undecided, since the lowest states are too close to rank with confidence."]}, "run_times": {"this_property": ["Our DFT code, r²SCAN single point with Bader charges (28 atoms, 150 k-points, spin-polarised): 4.0 min on 16 vCPUs (AMD EPYC)."]}}